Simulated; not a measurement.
{"title": "First ligand exchange, on hydroxylated monoclinic HfO₂(-111), with 2.3 terminal OH and 2.3 bridging OH per nm²: Hf(NEt₂)₄ binds at O–H and loses NEt₂ as HNEt₂", "sort": "first ligand exchange", "process": "Steps of this sort occur in a precursor's half-cycle of atomic layer deposition. These molecules and this surface are one of many combinations that were calculated for comparison, and need not be a working process.", "equation": "O–H* + Hf(NEt₂)₄ → O–Hf(NEt₂)₃* + HNEt₂", "notation": "A star marks what is bound to the surface. NEt₂ is diethylamido.", "surface": "hydroxylated monoclinic HfO₂(-111), with 2.3 terminal OH and 2.3 bridging OH per nm²", "molecules": ["Hf(NEt₂)₄, tetrakis(diethylamido)hafnium", "HNEt₂, diethylamine"], "series": [{"series": "on several surfaces: Hf(NEt₂)₄ binds at X–H and loses NEt₂ as HNEt₂", "what_changes": "the surface", "here": "hydroxylated monoclinic HfO₂(-111), with 2.3 terminal OH and 2.3 bridging OH per nm²"}, {"series": "on hydroxylated monoclinic HfO₂(-111), with 2.3 terminal OH and 2.3 bridging OH per nm²: M(NEt₂)₄ binds at O–H and loses NEt₂ as HNEt₂", "what_changes": "the central atom M", "here": "Hf"}, {"series": "on hydroxylated monoclinic HfO₂(-111), with 2.3 terminal OH and 2.3 bridging OH per nm²: HfL₄ binds at O–H and loses L as HL", "what_changes": "the ligand L", "here": "NEt₂"}, {"series": "on hydroxylated monoclinic HfO₂(-111), with 2.3 terminal OH and 2.3 bridging OH per nm²: Hf(NEt₂)₄ loses one NEt₂ after another, the first as it arrives from the gas", "what_changes": "the number of ligands already lost", "here": 0}], "method": {"slab": "The slab was cut from the bulk crystal, with 3 trilayers, of which the lowest is held. Water was split on it, at places that were sought with the learned potential PET-MAD and ranked in r²SCAN+rVV10. Its back has the same ending, which is held too. The cell has r²SCAN+rVV10's own lattice constants. A terminal OH can lean over to bridge two Hf at almost no change of energy, so an adsorbate can move it. On the like face of ZrO₂ every OH is bridging. For this record DFT relaxed all but the 45 held atoms of the slab's 126 (Hf₃₆H₁₂O₇₈), in a periodic cell of 11.87 by 12.09 Å at 114° (1.31 nm²) that is 30 Å high.", "dft": "Plane-wave PAW DFT in our DFT code, with a cutoff of 540 eV (around which the plane waves fade out), the Γ point alone, Gaussian smearing of 0.01 eV and a dipole correction. Each gas is one molecule in a box, at the same cutoff. Structures were converged on r²SCAN+rVV10's own forces, to 0.03 eV/Å unless a doubt says otherwise, by our optimiser, in which a learned potential only chooses the next point. Each energy is then a single point with a search for lower electronic states, magnetic ones included. The values in HSE06-D3(BJ), rev-vdW-DF2, RPBE and ωB97M-V are such single points on r²SCAN+rVV10's structures, and not those methods' own minima or saddles. RPBE has no dispersion term, so can put a state that dispersion binds, as it does a large adsorbed molecule, far too high.", "search": "Paths were searched with the potential PET-MAD (PET-MAD-S 1.6, learned from r²SCAN without spin), with D3(BJ) added. From 26 choices of reacting atoms it relaxed 224 poses with the bonds half made, tried to climb from 32 of them to saddles, and drove the bonds from 20 other starts, and found 33 paths, repeats included. The choices were of these sorts: at an OH bonded to one Hf, with that group's own hydrogen; at an OH bonded to two Hf, with that group's own hydrogen; at an OH bonded to two Hf, with the proton of a neighbour, an OH bonded to one Hf; at an OH bonded to one Hf, with the proton of a neighbour, an OH bonded to two Hf; at an O atom bonded to three Hf, with the proton of a neighbour, an OH bonded to two Hf; at an O atom bonded to three Hf, with the proton of a neighbour, an OH bonded to one Hf; at an OH bonded to one Hf, with that group's own hydrogen, from a start that also touches an O atom bonded to three Hf; at an OH bonded to two Hf, with that group's own hydrogen, from a start that also touches an OH bonded to one Hf; and 2 more. A second learned potential made 192 further searches for saddles and relaxed 200 poses of the adsorbed gas. The path that is given began as the second potential's proposal. 10 of the lowest paths were then tried in DFT. The record gives one that runs downhill from the gas if there is one, and otherwise the lowest, preferring those without side reactions. Each saddle has a negative curvature in DFT, and was followed down on both sides. A lower path, or another reaction altogether, may exist. Any barrier between the gas and the path's start wasn't searched for in DFT.", "zero_point_terms": "They are harmonic, from the vibrations of 18 atoms at and around the reacting bonds, with all the others held. Each is for r²SCAN+rVV10's own states, and needn't suit a method whose value is between others. None is given for a value whose free molecule isn't wholly among those atoms.", "warnings": "The optimiser's points go through the program's interface for dynamics, which can warn of a trajectory's energy whenever the search jumps to an unrelated structure. A real change of electronic state at a given structure shows against its single point, and is then listed as a doubt."}, "known_errors": ["This sort of step missed our check against measurements. Against 4 measured apparent activation energies, of silanes with silica's OH and of water with Al–CH₃, with zero-point terms added, r²SCAN+rVV10 was off by 0.27 eV on average (31% of their mean size), and too low in 2. On the same structures the error was 0.26 eV (30%) in HSE06-D3(BJ), 0.28 eV (33%) in rev-vdW-DF2, 0.48 eV (56%) in RPBE. Of 5 differences over 0.3 eV between those cases, r²SCAN+rVV10 had the right sign in 3, and was off by 0.45 eV (55%) on average. One reference was measured in supercritical CO₂, and one is our slope through two measured rates. No barrier of a metal precursor, or on a nitride, was checked. As a rough test of energies, one molecule's ligand exchanges in r²SCAN+rVV10 released this share of a whole cycle's measured heat, which includes the film's condensation: 72% for Al₂O₃.", "In 97 random steps of this kind, searched with one potential, a second search with twice the tries found a path more than 0.1 eV lower, or one with no barrier, in 16, where barriers averaged 0.9 eV. Three slower ones hadn't ended, and neither search can find a mechanism that wasn't among its routes.", "On our structures, mostly of non-metals, VASP's single points repeated 133 of r²SCAN+rVV10's barriers to 0.008 eV on average (1% of their mean size), and 159 reaction energies to 0.012 eV (1%). A finer k-mesh moved such values by under 0.01 eV on average (under 1%), and by 0.17 eV at most.", "Energies are electronic ones, extrapolated to no smearing, with no zero-point, thermal or entropy terms and no spin–orbit coupling. They hold for this slab and coverage, and the slab's size wasn't varied for this case."], "doubts": ["Some of these results are doubtful; see the notes after them."], "reacting_bonds": {"site_and_mechanism": "at an OH bonded to one Hf, with the proton of a neighbour, an OH bonded to two Hf", "bonds_to_form": ["H118–N130", "Hf127–O121"], "bonds_to_break": ["O115–H118"], "pairs_that_the_search_drew_together": ["H124–O115"], "bonds_free_to_break_or_stay": ["Hf127–N130", "O121–H124"]}, "outcome": "One saddle was found on the path.", "values": [{"quantity": "barrier", "definition": "The energy of the saddle less that of the path's start.", "eV": {"r²SCAN+rVV10": 0.02, "HSE06-D3(BJ)": 0.04, "rev-vdW-DF2": 0.01, "RPBE": 0.05, "ωB97M-V": 0.06}, "agreement": "The slab's 4 methods with dispersion span 0.05 eV.", "zero_point_term_to_add_eV": {"r²SCAN+rVV10": -0.07}}, {"quantity": "saddle's energy from the gas", "definition": "The energy of the saddle less that of the reactants apart. It's negative where the saddle lies below the gas's level.", "eV": {"r²SCAN+rVV10": -2.05, "HSE06-D3(BJ)": -2.27, "rev-vdW-DF2": -1.59, "RPBE": 1.33, "ωB97M-V": -2.09}, "agreement": "The slab's 4 methods with dispersion agree on the sign, and span 0.68 eV, or 33% of r²SCAN+rVV10's value. RPBE, without dispersion, has the opposite sign to r²SCAN+rVV10."}, {"quantity": "reverse barrier", "definition": "The energy of the saddle less that of the path's end.", "eV": {"r²SCAN+rVV10": 0.22, "HSE06-D3(BJ)": 0.23, "rev-vdW-DF2": 0.26, "RPBE": 0.43, "ωB97M-V": 0.29}, "agreement": "The slab's 4 methods with dispersion span 0.07 eV, or 32% of r²SCAN+rVV10's value.", "zero_point_term_to_add_eV": {"r²SCAN+rVV10": -0.15}}, {"quantity": "largest rise", "definition": "Each method's own largest rise from one state to a later one, between the reactants and the products, among the states that it calculated. In r²SCAN+rVV10 it's from the path's start to the saddle.", "eV": {"r²SCAN+rVV10": 0.02, "HSE06-D3(BJ)": 0.04, "rev-vdW-DF2": 0.01, "RPBE": 1.33, "ωB97M-V": 0.06}, "agreement": "The slab's 4 methods with dispersion span 0.05 eV.", "zero_point_term_to_add_eV": {"r²SCAN+rVV10": -0.07}}, {"quantity": "adsorption energy", "definition": "The energy of the path's start less that of the reactants apart. It's negative where the gas binds, before it reacts. Only places near the reacting sites were searched.", "eV": {"r²SCAN+rVV10": -2.07, "HSE06-D3(BJ)": -2.31, "rev-vdW-DF2": -1.61, "RPBE": 1.28, "ωB97M-V": -2.15}, "agreement": "The slab's 4 methods with dispersion agree on the sign, and span 0.70 eV, or 34% of r²SCAN+rVV10's value. RPBE, without dispersion, has the opposite sign to r²SCAN+rVV10."}, {"quantity": "reaction energy", "definition": "The energy of the products apart less that of the reactants apart. It's negative where the step releases energy. The surface after was relaxed from this path's end, and may not be in its lowest form.", "eV": {"r²SCAN+rVV10": -2.61, "HSE06-D3(BJ)": -2.84, "rev-vdW-DF2": -2.1, "RPBE": -0.01, "ωB97M-V": -2.79}, "agreement": "The slab's 4 methods with dispersion agree on the sign, and span 0.74 eV, or 28% of r²SCAN+rVV10's value."}, {"quantity": "reaction energy to the lowest product found", "definition": "The same equation's energy, to the lowest product of a separate search over sites and conformers, which a learned potential proposed and DFT relaxed. No path to that product was calculated. This case's series take this value. Its route or site, before it relaxed: at an OH bonded to one Hf, with that group's own hydrogen, from a start that also touches an O atom bonded to three Hf. In it O109 is bonded to Hf100, Hf107, Hf127 and Hf97; O121 is bonded to Hf127 and Hf97; Hf127 is bonded to O121, N175, N160, N145, O109 and C146. It's the lower of the two in r²SCAN+rVV10, but in RPBE the product of the plain reaction energy lies lower.", "eV": {"r²SCAN+rVV10": -3.01, "HSE06-D3(BJ)": -3.21, "rev-vdW-DF2": -2.39, "RPBE": 0.1, "ωB97M-V": -3.21}, "agreement": "The slab's 4 methods with dispersion agree on the sign, and span 0.82 eV, or 27% of r²SCAN+rVV10's value. RPBE, without dispersion, has the opposite sign to r²SCAN+rVV10."}, {"quantity": "reaction energy before anything leaves", "definition": "The energy of the path's end less that of the reactants apart.", "eV": {"r²SCAN+rVV10": -2.27, "HSE06-D3(BJ)": -2.5, "rev-vdW-DF2": -1.85, "RPBE": 0.9, "ωB97M-V": -2.38}, "agreement": "The slab's 4 methods with dispersion agree on the sign, and span 0.65 eV, or 29% of r²SCAN+rVV10's value. RPBE, without dispersion, has the opposite sign to r²SCAN+rVV10."}, {"quantity": "desorption energy of what leaves", "definition": "The energy of the products apart less that of the path's end. It includes the surface's relaxation afterwards, and no barrier to it was searched for.", "eV": {"r²SCAN+rVV10": -0.34, "HSE06-D3(BJ)": -0.34, "rev-vdW-DF2": -0.25, "RPBE": -0.91, "ωB97M-V": -0.41}, "agreement": "The slab's 4 methods with dispersion agree on the sign, and span 0.16 eV, or 47% of r²SCAN+rVV10's value. RPBE, without dispersion, has the same sign as r²SCAN+rVV10."}], "notes": ["No rate is given, since the barrier or the vibrations that were calculated don't support one."], "states": {"about": "All of these are r²SCAN+rVV10's, unless a key names another method. An atom's number is its place in the cell, and a bonded neighbour is any atom within about 1.3 times the sum of the covalent radii, which at a saddle can be a mere contact. Energies count from the surface before the step, with any arriving gas far away. An imaginary wavenumber is from DFT's curvature along a direction that the optimiser's model gave, so its size is a lower limit. Stiff vibrations are the harmonic ones above 1300 cm⁻¹, of the atoms around the reacting bonds alone. A slab's gap and edges are those of the whole thin slab at its k-points, surface states and underside included, so they aren't the material's own. Where a molecule has no bound empty level, its LUMO is a state of its box. The dipole is the whole cell's, and is positive where its positive end is on top.", "in_order": [{"state": "the surface before the step", "is": "a minimum", "lengths_Å": {"O115–H118": 0.99, "H124–O115": 3.28, "O121–H124": 0.96}, "stiff_vibrations_per_cm": [3172, 3842], "bonded_neighbours_Å": {"O115": "H118 0.99, Hf108 2.12, Hf92 2.17", "H118": "O115 0.99", "O121": "H124 0.96, Hf97 2.03", "H124": "O121 0.96"}, "bader_charges_e": {"O115": -1.32, "H118": 0.63, "O121": -1.25, "H124": 0.57}, "gap_eV": {"r²SCAN+rVV10": 4.86, "HSE06-D3(BJ)": 5.98}, "band_edges_from_the_vacuum_eV": {"r²SCAN+rVV10": {"highest_filled": -7.01, "lowest_empty": -2.15}, "HSE06-D3(BJ)": {"highest_filled": -7.74, "lowest_empty": -1.76}}, "dipole_e_Å": 0.01}, {"state": "the arriving gas", "is": "a molecule of HfC₁₆H₄₀N₄", "lengths_Å": {"Hf127–N130": 2.04}, "bonded_neighbours_Å": {"Hf127": "N145 2.04, N160 2.04, N130 2.04, N175 2.05, C159 2.83", "N130": "C129 1.45, C131 1.46, Hf127 2.04"}, "bader_charges_e": {"Hf127": 2.4, "N130": -1.27}, "homo_lumo_gap_eV": {"r²SCAN+rVV10": 4.25, "HSE06-D3(BJ)": 4.66}}, {"state": "the path's start", "is": "a minimum", "energy_eV": -2.07, "lengths_Å": {"H118–N130": 1.66, "Hf127–O121": 2.28, "O115–H118": 1.02, "H124–O115": 3.68, "Hf127–N130": 2.11, "O121–H124": 0.98}, "bonded_neighbours_Å": {"O115": "H118 1.02, Hf108 2.10, Hf92 2.12", "H118": "O115 1.02", "O121": "H124 0.98, Hf97 2.08, Hf127 2.28", "H124": "O121 0.98", "Hf127": "N145 2.06, N175 2.08, N130 2.11, N160 2.14, O121 2.28", "N130": "C129 1.47, C131 1.48, Hf127 2.11"}, "bader_charges_e": {"O115": -1.33, "H118": 0.61, "O121": -1.31, "H124": 0.59, "Hf127": 2.49, "N130": -1.25, "sum over the atoms from the gas": 0.09}, "gap_eV": {"r²SCAN+rVV10": 2.5, "HSE06-D3(BJ)": 3.44}, "dipole_e_Å": 0.2}, {"state": "the saddle", "is": "a saddle", "energy_eV": -2.05, "lengths_Å": {"H118–N130": 1.41, "Hf127–O121": 2.25, "O115–H118": 1.13, "H124–O115": 3.68, "Hf127–N130": 2.16, "O121–H124": 0.98}, "angles_deg": {"O115–H118–N130": 172, "Hf127–N130–H118": 102, "N130–Hf127–O121": 93, "H124–O121–Hf127": 88}, "imaginary_wavenumber_per_cm": 276, "bonded_neighbours_Å": {"O115": "H118 1.13, Hf108 2.07, Hf92 2.09", "H118": "O115 1.13", "O121": "H124 0.98, Hf97 2.09, Hf127 2.25", "H124": "O121 0.98", "Hf127": "N145 2.06, N175 2.07, N160 2.13, N130 2.16, O121 2.25, C146 2.83", "N130": "C129 1.47, C131 1.48, Hf127 2.16"}, "bader_charges_e": {"O115": -1.32, "H118": 0.58, "O121": -1.31, "H124": 0.59, "Hf127": 2.5, "N130": -1.23}, "gap_eV": {"r²SCAN+rVV10": 2.72, "HSE06-D3(BJ)": 3.67}, "dipole_e_Å": 0.35}, {"state": "the path's end", "is": "a minimum", "energy_eV": -2.27, "lengths_Å": {"H118–N130": 1.06, "Hf127–O121": 2.21, "O115–H118": 1.63, "H124–O115": 3.73, "Hf127–N130": 2.27, "O121–H124": 0.98}, "bonded_neighbours_Å": {"O115": "Hf108 2.00, Hf92 2.01", "H118": "N130 1.06", "O121": "H124 0.98, Hf97 2.16, Hf127 2.21", "H124": "O121 0.98", "Hf127": "N175 2.06, N145 2.07, N160 2.10, N130 2.27, O121 2.21, C146 2.72", "N130": "H118 1.06, C129 1.49, C131 1.49, Hf127 2.27"}, "bader_charges_e": {"O115": -1.29, "H118": 0.49, "O121": -1.31, "H124": 0.59, "Hf127": 2.5, "N130": -1.18}, "gap_eV": {"r²SCAN+rVV10": 3.16, "HSE06-D3(BJ)": 4.13}, "dipole_e_Å": 0.68}, {"state": "the surface after the step", "is": "a minimum", "lengths_Å": {"Hf127–O121": 2.26, "H124–O115": 3.5, "O121–H124": 0.97}, "stiff_vibrations_per_cm": [3749], "bonded_neighbours_Å": {"O115": "Hf127 2.03, Hf92 2.09, Hf108 2.13", "O121": "H124 0.97, Hf97 2.10, Hf127 2.26", "H124": "O121 0.97", "Hf127": "O115 2.03, O121 2.26, N145 2.06, N175 2.08, N160 2.09"}, "bader_charges_e": {"O115": -1.34, "O121": -1.3, "H124": 0.59, "Hf127": 2.53}, "gap_eV": {"r²SCAN+rVV10": 2.54, "HSE06-D3(BJ)": 3.52}, "band_edges_from_the_vacuum_eV": {"r²SCAN+rVV10": {"highest_filled": -4.33, "lowest_empty": -1.79}, "HSE06-D3(BJ)": {"highest_filled": -4.93, "lowest_empty": -1.41}}, "dipole_e_Å": 0.28, "other_bonds_since_the_reactants": "O115–Hf127 formed"}, {"state": "the leaving gas", "is": "a molecule of C₄H₁₁N", "lengths_Å": {"H118–N130": 1.02}, "bonded_neighbours_Å": {"H118": "N130 1.02", "N130": "H118 1.02, C131 1.46, C129 1.46"}, "bader_charges_e": {"H118": 0.33, "N130": -1.04}, "homo_lumo_gap_eV": {"r²SCAN+rVV10": 5.15, "HSE06-D3(BJ)": 5.58}}]}, "structures": {"about": "Positions in Å of the reacting groups and the atoms that hold them, with the vacuum along +z. The slab is periodic in its plane, so two bonded atoms may be printed a cell apart. The minima and saddles are r²SCAN+rVV10's.", "the path's start": "Hf92 7.74 5.37 14.51; Hf97 8.25 9.30 14.76; Hf108 5.02 7.15 15.05; O115 6.67 6.33 16.06; H118 6.97 6.44 17.03; O121 8.11 8.99 16.81; H124 9.05 8.95 17.07; Hf127 7.67 8.43 18.97; C128 8.81 4.72 19.87; C129 8.41 5.40 18.57; N130 7.32 6.38 18.65; C131 6.04 5.81 19.12; C132 5.64 4.48 18.48; H133 9.20 5.44 20.60; H134 7.98 4.19 20.33; H135 9.60 3.99 19.68; H136 9.28 5.91 18.14; H137 8.16 4.62 17.83; H138 6.05 5.68 20.21; H139 5.26 6.55 18.91; H140 5.61 4.56 17.39; H141 6.31 3.66 18.74; H142 4.64 4.21 18.84; C143 6.31 7.42 23.00; C144 7.50 7.32 22.04; N145 7.56 8.35 21.03; C146 7.65 9.71 21.56; C147 8.94 10.02 22.31; H148 6.29 6.56 23.67; H149 5.37 7.44 22.44; H150 6.35 8.32 23.61; H151 8.42 7.31 22.64; H152 7.46 6.36 21.54; H153 6.78 9.95 22.19; H154 7.57 10.41 20.71; H155 9.80 9.82 21.67; H156 9.03 9.41 23.21; H157 8.96 11.07 22.62; C158 11.57 7.59 18.33; C159 10.67 8.18 19.42; N160 9.69 9.14 18.93; C161 10.26 10.39 18.52; C162 9.31 11.57 18.64; H163 10.97 7.02 17.61; H164 12.11 8.36 17.78; H165 12.30 6.89 18.75; H166 11.31 8.65 20.18; H167 10.14 7.37 19.94; H168 10.63 10.36 17.45; H169 11.18 10.59 19.09; H170 9.05 11.74 19.69; H171 9.77 12.48 18.25; H172 8.39 11.41 18.07; C173 5.45 11.93 18.66; C174 5.65 10.62 17.90; N175 5.87 9.44 18.71; C176 4.76 9.18 19.63; C177 3.42 8.91 18.95; H178 4.51 11.93 19.23; H179 5.44 12.76 17.96; H180 6.26 12.09 19.37; H181 4.75 10.47 17.27; H182 6.51 10.74 17.23; H183 4.63 10.01 20.33; H184 5.03 8.32 20.24; H185 2.66 8.66 19.69; H186 3.50 8.07 18.24; H187 3.05 9.76 18.38", "the saddle": "Hf92 7.72 5.38 14.53; Hf97 8.25 9.30 14.75; Hf108 5.03 7.14 15.06; O115 6.66 6.34 16.06; H118 6.97 6.43 17.14; O121 8.12 8.97 16.82; H124 9.07 8.95 17.04; Hf127 7.67 8.45 18.96; C128 8.77 4.78 19.83; C129 8.38 5.40 18.49; N130 7.28 6.38 18.51; C131 6.00 5.83 19.04; C132 5.60 4.47 18.46; H133 9.14 5.52 20.53; H134 7.94 4.25 20.30; H135 9.57 4.05 19.66; H136 9.25 5.89 18.05; H137 8.12 4.59 17.79; H138 6.02 5.77 20.13; H139 5.22 6.56 18.79; H140 5.58 4.51 17.37; H141 6.27 3.67 18.77; H142 4.60 4.22 18.83; C143 6.13 7.33 22.89; C144 7.40 7.23 22.03; N145 7.52 8.25 21.01; C146 7.62 9.60 21.54; C147 8.89 9.90 22.33; H148 6.10 6.49 23.60; H149 5.24 7.28 22.27; H150 6.10 8.25 23.47; H151 8.27 7.23 22.70; H152 7.41 6.26 21.54; H153 6.73 9.85 22.15; H154 7.57 10.31 20.70; H155 9.77 9.72 21.71; H156 8.96 9.27 23.22; H157 8.90 10.94 22.66; C158 11.55 7.61 18.36; C159 10.66 8.21 19.45; N160 9.67 9.17 18.98; C161 10.25 10.41 18.55; C162 9.30 11.59 18.65; H163 10.94 7.05 17.64; H164 12.09 8.38 17.81; H165 12.28 6.91 18.77; H166 11.31 8.68 20.21; H167 10.13 7.40 19.97; H168 10.63 10.36 17.49; H169 11.16 10.62 19.12; H170 9.00 11.76 19.68; H171 9.77 12.50 18.26; H172 8.40 11.43 18.05; C173 5.47 11.95 18.66; C174 5.67 10.65 17.89; N175 5.87 9.46 18.70; C176 4.76 9.22 19.62; C177 3.41 8.99 18.95; H178 4.53 11.96 19.23; H179 5.47 12.79 17.96; H180 6.29 12.11 19.37; H181 4.76 10.50 17.27; H182 6.52 10.77 17.22; H183 4.66 10.04 20.35; H184 5.01 8.34 20.22; H185 2.66 8.73 19.70; H186 3.46 8.18 18.22; H187 3.05 9.87 18.41", "the path's end": "Hf92 7.69 5.41 14.57; Hf97 8.24 9.30 14.77; Hf108 5.06 7.12 15.08; O115 6.64 6.33 16.02; H118 7.15 6.62 17.54; O121 8.18 8.95 16.90; H124 9.15 8.92 16.98; Hf127 7.79 8.73 19.06; C128 9.04 5.09 19.87; C129 8.55 5.60 18.53; N130 7.40 6.54 18.57; C131 6.16 5.97 19.17; C132 5.77 4.60 18.62; H133 9.37 5.89 20.52; H134 8.27 4.51 20.39; H135 9.89 4.42 19.69; H136 9.35 6.12 18.00; H137 8.28 4.76 17.88; H138 6.28 5.93 20.26; H139 5.37 6.69 18.96; H140 5.71 4.63 17.53; H141 6.47 3.82 18.91; H142 4.79 4.33 19.03; C143 6.31 7.36 22.97; C144 7.57 7.29 22.11; N145 7.65 8.30 21.08; C146 7.68 9.66 21.62; C147 8.89 10.00 22.47; H148 6.29 6.52 23.68; H149 5.41 7.30 22.36; H150 6.25 8.28 23.56; H151 8.45 7.34 22.78; H152 7.61 6.31 21.64; H153 6.75 9.89 22.16; H154 7.66 10.38 20.77; H155 9.81 9.82 21.92; H156 8.91 9.41 23.39; H157 8.86 11.05 22.77; C158 11.65 7.95 18.55; C159 10.78 8.60 19.62; N160 9.74 9.49 19.11; C161 10.26 10.71 18.54; C162 9.27 11.86 18.61; H163 11.05 7.33 17.88; H164 12.17 8.69 17.93; H165 12.41 7.30 19.00; H166 11.44 9.16 20.31; H167 10.30 7.83 20.23; H168 10.57 10.57 17.47; H169 11.20 10.99 19.05; H170 9.03 12.08 19.65; H171 9.68 12.75 18.13; H172 8.35 11.62 18.07; C173 5.46 12.14 18.64; C174 5.72 10.81 17.94; N175 5.98 9.69 18.82; C176 4.87 9.43 19.74; C177 3.54 9.12 19.06; H178 4.53 12.13 19.21; H179 5.42 12.94 17.91; H180 6.27 12.37 19.34; H181 4.82 10.58 17.32; H182 6.56 10.94 17.26; H183 4.73 10.28 20.43; H184 5.16 8.59 20.37; H185 2.80 8.83 19.81; H186 3.65 8.31 18.34; H187 3.13 9.98 18.52"}, "notes_on_the_results": {"doubts": ["What leaves is still bonded at the path's end (Hf127–N130), yet its leaving costs little or nothing. The surface's rearrangement afterwards probably hides that cost, so the desorption energy and the largest rise may be far too low.", "In the saddle the molecule comes within 3.0 Å of its periodic image, so the values are those of a crowded layer."]}, "run_times": ["search for the step's paths with the learned potential PET-MAD and D3(BJ) (187 atoms): 17,370 s on 16 vCPUs (AMD EPYC).", "first guesses at the step's saddles with the learned potential PET-MAD and D3(BJ) (187 atoms): 1,114 s on 16 vCPUs (AMD EPYC).", "searches for saddles and their ends with a learned potential, and not DFT, 3 runs (187 atoms): 39 to 318 s each on one shared H100.", "turning groups about their bonds, with no energies: 6 s on 4 vCPUs (AMD EPYC).", "relaxations with a learned potential, and not DFT, 2 runs (171 to 187 atoms): 54 to 81 s each on one shared H100.", "checks of the proposed structures with the learned potential PET-MAD and D3(BJ), 2 runs (187 atoms): 204 to 731 s each on 8 vCPUs (AMD EPYC).", "r²SCAN+rVV10 relaxation in our DFT code, with the learned potential PET-MAD choosing the steps, 10 runs (126 to 187 atoms): 46 to 617 s each on 16 vCPUs (AMD EPYC).", "r²SCAN+rVV10 single point in our DFT code, with a search for lower electronic states, 13 runs (126 to 187 atoms): 105 to 393 s each on 16 vCPUs (AMD EPYC, Intel Xeon).", "r²SCAN+rVV10 relaxation of a molecule in our DFT code, with the learned potential PET-MAD choosing the steps (61 atoms): 201 s on 16 vCPUs (AMD EPYC).", "r²SCAN+rVV10 single point of a molecule in our DFT code, with a search for lower electronic states (61 atoms): 147 s on 16 vCPUs (AMD EPYC).", "r²SCAN+rVV10 search for saddles and their ends in our DFT code, with the learned potential PET-MAD choosing the steps (187 atoms): 3,148 s on 16 vCPUs (AMD EPYC).", "search for the lowest product with the learned potential PET-MAD and D3(BJ) (187 atoms): 1,293 s on 16 vCPUs (AMD EPYC).", "r²SCAN+rVV10 relaxation of a molecule in our DFT code, with the learned potential PET-MAD choosing the steps, 2 runs (16 atoms): 21 to 49 s each on 8 vCPUs (AMD EPYC).", "r²SCAN+rVV10 single point of a molecule in our DFT code, with a search for lower electronic states, 2 runs (16 atoms): 25 to 54 s each on 8 vCPUs (AMD EPYC).", "rev-vdW-DF2 single point in our DFT code, with a search for lower electronic states, 2 runs (126 to 171 atoms): 72 to 105 s each on 16 vCPUs (AMD EPYC).", "RPBE single point in our DFT code, with a search for lower electronic states, 2 runs (126 to 171 atoms): 60 to 146 s each on 16 vCPUs (AMD EPYC, Intel Xeon).", "HSE06-D3(BJ) single point in our DFT code, with a search for lower electronic states, 2 runs (126 to 171 atoms): 18 to 23 s each on one H200.", "ωB97M-V single point in our DFT code, with a search for lower electronic states, 2 runs (126 to 171 atoms): 56 to 57 s each on one H200.", "rev-vdW-DF2 single point of a molecule in our DFT code, with a search for lower electronic states (61 atoms): 42 s on 16 vCPUs (AMD EPYC).", "RPBE single point of a molecule in our DFT code, with a search for lower electronic states (61 atoms): 34 s on 16 vCPUs (AMD EPYC).", "HSE06-D3(BJ) single point of a molecule in our DFT code, with a search for lower electronic states (61 atoms): 15 s on one H200.", "ωB97M-V single point of a molecule in our DFT code, with a search for lower electronic states (61 atoms): 46 s on one H200.", "rev-vdW-DF2 single point of a molecule in our DFT code, with a search for lower electronic states (16 atoms): 18 s on 8 vCPUs (AMD EPYC).", "RPBE single point of a molecule in our DFT code, with a search for lower electronic states (16 atoms): 11 s on 8 vCPUs (AMD EPYC).", "HSE06-D3(BJ) single point of a molecule in our DFT code, with a search for lower electronic states (16 atoms): 38 s on 8 vCPUs (AMD EPYC).", "ωB97M-V single point of a molecule in our DFT code, with a search for lower electronic states (16 atoms): 138 s on 8 vCPUs (Intel Xeon).", "rev-vdW-DF2 single points on 4 structures in our DFT code, with a search for lower electronic states (187 atoms): 438 s on 16 vCPUs (Intel Xeon).", "RPBE single points on 4 structures in our DFT code, with a search for lower electronic states (187 atoms): 467 s on 16 vCPUs (AMD EPYC).", "HSE06-D3(BJ) single points on 4 structures in our DFT code, with a search for lower electronic states (187 atoms): 85 s on one H200.", "ωB97M-V single points on 4 structures in our DFT code, with a search for lower electronic states (187 atoms): 204 s on one H200.", "r²SCAN+rVV10 force constants by finite differences in our DFT code, 6 runs (61 to 187 atoms): 457 to 2,124 s each on 16 vCPUs (AMD EPYC, Intel Xeon).", "r²SCAN+rVV10 force constants by finite differences in our DFT code (16 atoms): 178 s on 8 vCPUs (AMD EPYC)."]}